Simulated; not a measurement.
{"formula": "NiGa", "space_group": "P6/mmm", "property": "relaxed structure and formation energy", "method": {"name": "r²SCAN", "program": "dft", "known_error": "On alloys and other crystals with few anions or none in our tests, it missed measured formation enthalpies by 0.05 eV per atom and volumes by 1.5% on average. Its competing phases and elements may have used any of our builds. Put on one zero, their energies agreed within 0.13 meV per atom in nine of ten, but about one magnetic run in fifty ended in another state."}, "notes": ["A learned potential took the relaxation's first steps, and DFT finished it. No distortion of lower symmetry was looked for, except any that an order of spins or orbitals brings, so the crystal may be unstable against one.", "The hull is built from a list of measured and predicted phases of these elements, in the same method. Most of those were relaxed by a learned potential and then loosely by DFT, which in a few left the potential's cell as it was.", "In our tests the cohesive energies of 22 transition metals missed by 0.4 eV per atom on average, and a compound carries its elements' errors in proportion.", "The states at the Fermi level are averaged over about 0.1 eV.", "A label such as Ga1 counts that element's sites, in the structure's order.", "The formation energy is relative to ferromagnetic fcc Ni and α-Ga."], "structure": {"cell": {"a": 4.911, "c": 3.983}, "sites": [["Ni", "3f", 0.5, 0, 0], ["Ga", "1a", 0, 0, 0], ["Ga", "2d", "1/3", "2/3", 0.5]], "relaxed_in": "r²SCAN", "before_relaxation": {"source": "a calculated one from the Alexandria database", "space_group": "P6/mmm", "cell": {"a": 4.972, "c": 4.042}, "sites": [["Ni", "3f", 0.5, 0, 0], ["Ga", "1a", 0, 0, 0], ["Ga", "2d", "1/3", "2/3", 0.5]]}}, "values": {"formation_energy_eV_per_atom": -0.402, "energy_above_hull_meV_per_atom": 0, "cohesive_energy_eV_per_atom": 4.15, "band_gap_eV": 0.0, "states_at_fermi_level_per_eV_per_atom": 0.37, "unenhanced_sommerfeld_coefficient_mJ_per_K2_per_mol_of_atoms": 0.86, "density_g_per_cm3": 7.69, "volume_Å3_per_atom": 13.87, "magnetic_order": "none", "dimensions_of_bonding": 3, "is_polar": false, "nearest_neighbours_Å": {"Ni–Ga": 2.44}, "neighbours": {"Ni": "6 Ga (4 at 2.44 and 2 at 2.46 Å) and 4 Ni at 2.46 Å", "Ga1": "6 Ni at 2.46 Å", "Ga2": "6 Ni at 2.44 Å and 3 Ga at 2.84 Å"}, "lowest_mixture_of_other_formulas": [{"formula": "Ni13Ga9", "space_group": "C2/m", "share_of_atoms": 0.524, "formation_energy_eV_per_atom": -0.376, "structure_is_from": "the Materials Project"}, {"formula": "Ni2Ga3", "space_group": "P-3m1", "share_of_atoms": 0.476, "formation_energy_eV_per_atom": -0.426, "structure_is_from": "the Materials Project"}], "energy_above_that_mixture_meV_per_atom": -2}, "measured": ["Measured on NiGa (B2, Pm-3m): formation enthalpy -91 kJ/mol.", "Measured on GaNi (Pm-3m): formation enthalpy -89.7 kJ/mol (give or take 0.02, by high-temperature direct synthesis calorimetry).", "Measured on GaNi (Pm-3m): volume 12.02 Å³/atom (diffraction)."], "notes_on_the_results": {"notes": ["Another structure of this formula, one built by analogy with a form of PdGa, in space group P2_13, lies 7 meV per atom above the crystal.", "Another structure of this formula, a measured one (COD 1523760) in space group Pm-3m, lies 41 meV per atom above the crystal.", "The relaxed crystal is itself among the listed phases, one built by analogy with a form of NiIn.", "No lower state came from starting with parallel spins."]}, "run_times": {"relaxation_and_ground_state": ["The learned potential PET-OMat, first guess at the structure, which DFT may not use (6 atoms): 12 s on 4 vCPUs (AMD EPYC).", "r²SCAN single point, 5 runs (6 atoms): from 7 s (441 k-points, light settings) to 11 s (1,300 k-points) on 4 vCPUs (AMD EPYC), summing to 45 s.", "r²SCAN relaxation (6 atoms, 576 k-points, 6 steps): 13 s on 4 vCPUs (AMD EPYC).", "r²SCAN relaxation (6 atoms, 1,300 k-points, 4 steps): 7 s on 16 vCPUs (AMD EPYC).", "r²SCAN single point with band energies (6 atoms, 640 k-points, bands at 234 k-points): 13 s on 4 vCPUs (AMD EPYC).", "Together these used 7.4 vCPU-minutes."]}}